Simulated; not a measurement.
{"material": "amorphous SiO₂/largely crystalline HfO₂ with an oxide layer of 50% Pa and 50% Ti, at 3.6×10¹⁴ cations/cm²", "family": "thinner and thicker dipole layers between amorphous silica and largely crystalline hafnia", "design": {"dopant": "Pa", "codopant": "Ti", "share": 50, "cations": 4}, "added_cations_1e14_per_cm2": {"Pa": 1.81, "Ti": 1.81}, "method": "Learned potentials made this structure. NEP89 quenched the two films, and PET-MAD relaxed them, and then, with every mass set to 25 u, melted the middle of the stack at 5000 K, held it at 3200 K for 4.5 ps, cooled it to 1400 K in 9 ps and then to 100 K, and relaxed it. r²SCAN at 500 eV (PAW, Γ point, dipole correction) then relaxed it for up to 12 steps, towards 0.12 eV/Å. Atoms tagged 0 stayed where the potentials put them, and those tagged 2 moved as one body. The undoped stacks' and crystalline oxides' values were calculated beforehand in the DFT code, with the same PAW files. A threshold shift is the vacuum step of a blank, which is the same stack with a layer of HfO₂, less this stack's. The blank's layer has as many cations as this one. What HSE06 adds to the blank is taken from a blank with eight. No cell was tested for whether bonds still join the silica to the hafnia.", "check_against_measurements": "At this dose the method failed its check. With La, Al and Y, mean shifts from the blank were 0.165 V off, where predicting no shift gives 0.166, though the three came out in the measured order. From the stack with no layer, which wasn't the check's zero, they were 0.05 V off. The measured values were interpolated or scaled from other doses, and the other elements and quantities are unchecked at this one. No measured shift was compared for Pa. Measured with Ti alone, in other stacks: about +0.25 V for 1 nm of its oxide (Maeng et al., Applied Physics Letters 96, 082905, 2010).", "limits": "There is no silicon channel, gate metal or fixed charge, and the layer was put at the interface by hand. The potentials have no explicit long-range electrostatics. PET-MAD's energies favour large dipoles more than r²SCAN's do, so it probably exaggerates differences between layers. The slab's free faces can set its gap. The melt's height is fixed by an assumed volume for each oxide, which the added thickness mostly repeats.", "note": "This is one small glass. Its step scatters from glass to glass by 0.6 to 1.2 V, depending on the layer, so only the mean of many is a prediction. A state's shares are as the DFT code divides it among the atoms, and another division would give other shares.", "zero_of_the_shifts": "The blank only adds HfO₂ to HfO₂, which should shift nothing, yet its vacuum step lies 0.21 ± 0.05 V from that of the stack with no layer, for an unknown cause. So the zero of these shifts is unsure by about that much, and those from the blank were mostly more negative than the measured ones. This layer's mean shift is negative from the blank and positive from the stack with no layer, so the calculation doesn't show which way it moves a threshold.", "threshold_shift_of_all_cells_V": {"mean": -0.113, "standard_error": 0.058, "cells": 128, "mean_from_the_stack_with_no_layer": 0.1}, "r2SCAN": {"vacuum_step_hafnia_less_silica_eV": -1.454, "slab_gap_eV": 2.865, "highest_filled_state_shares": {"O": 0.93, "Si": 0.0, "Hf": 0.05, "Pa": 0.02, "Ti": 0.0}, "lowest_empty_state_shares": {"O": 0.09, "Si": 0.0, "Hf": 0.01, "Pa": 0.89, "Ti": 0.01}, "threshold_shift_V": 0.791, "largest_force_left_eV_per_angstrom": 0.063, "dopants": {"Pa": {"effective_coordination_number": 5.51, "oxygen_bond_angstrom": 2.176, "share_of_its_oxygens_on_Si": 0.18, "share_of_its_oxygens_on_Hf": 0.73}, "Ti": {"effective_coordination_number": 4.23, "oxygen_bond_angstrom": 1.862, "share_of_its_oxygens_on_Si": 0.56, "share_of_its_oxygens_on_Hf": 0.56}}, "Si_O_Si_bridges": 43, "oxygens_on_one_Si": 10, "O_O_bonds": 0}, "structure_from_the_learned_potentials": {"cell_angstrom": [10.5, 10.5, 28.0], "elements": "O O O O O O O O O Si O O Si Si O Si Si Si O O O O O O O Si O O O O O Si O O O O O O O O O O Si Si Si O Si O O O Si O O O Si Si O O Si Si Si O Si O Si Si O O Si O Si Si O Hf O O Hf Hf Hf O O Hf Hf O O O O Hf O O O O Hf Hf Hf Hf Hf O O O O Hf Hf O O O Hf O Hf O O O Hf Hf O O Hf O O Hf O Hf O O O Hf Hf O O O O O O Hf O O O O O O O O O O Pa O Ti O O O O Pa Ti O O O O", "tags": "0110111011010100010100100010011100100001110011011111110100010000010011112111221212211112112211111122211222221222112122222212122111112212221211111111111111111", "positions_angstrom": [[2.528, 2.356, 7.907], [9.014, 8.11, 17.148], [8.58, 4.586, 12.535], [9.384, 2.866, 5.634], [2.62, 4.778, 11.31], [1.0, 3.482, 12.894], [4.749, 5.747, 16.783], [5.701, 1.542, 8.292], [4.879, 1.815, 10.719], [2.308, 8.394, 9.824], [9.777, 0.232, 5.904], [2.357, 7.431, 11.108], [1.121, 2.605, 8.681], [0.333, 6.552, 13.845], [4.651, 5.591, 5.364], [5.046, 5.304, 8.519], [5.757, 1.38, 6.68], [9.909, 9.719, 9.906], [10.267, 6.33, 7.72], [4.287, 6.493, 12.669], [6.161, 8.542, 8.022], [0.676, 4.146, 8.524], [7.312, 8.492, 12.948], [8.3, 8.687, 6.352], [2.06, 7.514, 8.505], [2.782, 2.344, 6.288], [4.399, 0.064, 12.746], [6.246, 7.569, 5.579], [6.214, 5.723, 7.487], [10.097, 6.623, 12.365], [1.026, 9.405, 10.025], [8.969, 5.754, 11.532], [2.756, 3.814, 5.6], [6.211, 10.37, 6.205], [7.41, 2.213, 10.354], [10.495, 1.789, 7.84], [9.468, 9.701, 8.358], [2.093, 6.323, 6.195], [4.251, 1.66, 6.066], [3.811, 9.018, 9.55], [1.433, 2.5, 10.295], [8.93, 8.735, 10.743], [6.706, 8.83, 6.525], [8.045, 3.649, 6.221], [7.642, 9.932, 13.647], [5.491, 2.382, 13.307], [3.29, 5.213, 6.183], [7.621, 6.589, 11.223], [3.037, 2.338, 12.44], [4.858, 6.636, 9.43], [4.528, 1.617, 12.268], [5.579, 3.994, 9.361], [9.556, 0.692, 10.44], [8.041, 3.064, 14.834], [1.117, 7.121, 7.234], [8.434, 1.408, 11.367], [1.428, 1.684, 5.64], [7.371, 4.934, 5.392], [9.78, 4.975, 8.486], [1.958, 3.31, 11.608], [6.162, 5.963, 5.882], [6.855, 2.518, 6.244], [9.676, 9.382, 6.788], [8.59, 4.231, 7.661], [10.389, 1.69, 6.208], [5.249, 8.232, 9.351], [3.717, 4.89, 7.713], [0.492, 8.458, 6.542], [7.517, 8.182, 11.363], [9.444, 5.253, 10.047], [5.935, 2.422, 9.653], [2.793, 6.228, 12.078], [3.434, 9.081, 22.636], [3.027, 9.477, 17.203], [10.29, 2.804, 18.107], [3.16, 0.143, 18.854], [1.685, 2.68, 22.205], [1.686, 7.929, 22.203], [0.018, 4.251, 16.614], [6.937, 6.64, 22.572], [6.128, 7.85, 15.743], [3.434, 5.265, 21.105], [5.185, 7.928, 22.204], [0.153, 2.821, 15.137], [7.04, 2.588, 18.406], [1.734, 5.34, 16.998], [3.429, 4.211, 14.981], [10.439, 0.015, 21.104], [8.899, 9.783, 14.638], [10.468, 0.38, 19.062], [10.433, 3.831, 22.629], [5.184, 9.395, 20.816], [5.247, 6.635, 18.549], [5.328, 1.614, 18.379], [3.509, 4.063, 17.203], [10.314, 9.247, 16.116], [2.146, 2.747, 14.584], [1.311, 8.224, 17.33], [10.436, 6.641, 22.572], [3.436, 1.391, 22.578], [1.686, 4.144, 20.814], [6.125, 3.337, 14.895], [1.804, 6.685, 18.486], [8.688, 9.399, 20.812], [1.687, 1.418, 20.624], [8.688, 6.67, 20.618], [8.685, 2.678, 22.198], [10.436, 9.082, 22.629], [8.717, 1.541, 18.53], [6.932, 3.829, 22.625], [5.182, 1.416, 20.618], [6.936, 1.389, 22.569], [8.556, 6.484, 18.395], [1.563, 1.514, 18.385], [5.185, 6.667, 20.62], [6.088, 5.223, 14.398], [5.184, 2.679, 22.199], [8.685, 4.148, 20.81], [8.691, 1.419, 20.616], [10.435, 5.264, 21.103], [1.688, 6.666, 20.62], [6.936, 0.013, 21.103], [6.905, 0.124, 18.916], [3.435, 3.832, 22.631], [0.31, 7.898, 14.741], [6.934, 5.264, 21.103], [3.435, 0.014, 21.109], [6.874, 5.456, 19.006], [3.638, 8.83, 15.223], [6.802, 7.906, 18.429], [3.466, 5.403, 18.969], [3.645, 7.917, 18.322], [1.688, 9.393, 20.812], [8.687, 7.931, 22.2], [3.549, 2.658, 18.67], [3.435, 6.639, 22.575], [10.436, 1.39, 22.575], [5.183, 4.146, 20.809], [10.467, 5.88, 18.968], [6.936, 9.08, 22.629], [6.417, 10.396, 14.664], [1.353, 0.14, 16.77], [3.298, 1.125, 14.934], [5.013, 10.48, 16.934], [4.642, 6.582, 14.767], [9.317, 2.177, 12.446], [4.473, 10.352, 14.566], [7.599, 0.379, 12.313], [6.21, 8.686, 10.563], [5.157, 2.87, 16.622], [8.826, 5.141, 17.03], [7.054, 9.395, 16.89], [9.446, 3.465, 13.703], [8.747, 0.259, 16.973], [10.293, 5.256, 14.671], [1.928, 6.312, 13.461], [1.996, 2.8, 16.705]]}, "structure_after_r2SCAN": {"cell_angstrom": [10.5, 10.5, 28.0], "elements": "O O O O O O O O O Si O O Si Si O Si Si Si O O O O O O O Si O O O O O Si O O O O O O O O O O Si Si Si O Si O O O Si O O O Si Si O O Si Si Si O Si O Si Si O O Si O Si Si O Hf O O Hf Hf Hf O O Hf Hf O O O O Hf O O O O Hf Hf Hf Hf Hf O O O O Hf Hf O O O Hf O Hf O O O Hf Hf O O Hf O O Hf O Hf O O O Hf Hf O O O O O O Hf O O O O O O O O O O Pa O Ti O O O O Pa Ti O O O O", "tags": "0110111011010100010100100010011100100001110011011111110100010000010011112111221212211112112211111122211222221222112122222212122111112212221211111111111111111", "positions_angstrom": [[2.528, 2.356, 7.907], [8.685, 8.034, 16.901], [8.389, 4.531, 12.435], [9.384, 2.866, 5.634], [2.444, 4.769, 11.218], [0.817, 3.446, 12.799], [4.576, 5.52, 16.606], [5.701, 1.542, 8.292], [4.777, 1.849, 10.67], [2.274, 8.427, 9.803], [9.777, 0.232, 5.904], [2.219, 7.453, 11.081], [1.121, 2.605, 8.681], [0.168, 6.5, 13.762], [4.651, 5.591, 5.364], [5.046, 5.304, 8.519], [5.757, 1.38, 6.68], [9.888, 9.724, 9.901], [10.267, 6.33, 7.72], [4.123, 6.442, 12.56], [6.161, 8.542, 8.022], [0.676, 4.146, 8.524], [7.294, 8.402, 12.873], [8.3, 8.687, 6.352], [2.06, 7.514, 8.505], [2.782, 2.344, 6.288], [4.242, 0.035, 12.616], [6.246, 7.569, 5.579], [6.214, 5.723, 7.487], [9.958, 6.568, 12.287], [1.01, 9.456, 10.003], [8.841, 5.698, 11.459], [2.756, 3.814, 5.6], [6.211, 10.37, 6.205], [7.343, 2.225, 10.329], [10.495, 1.789, 7.84], [9.468, 9.701, 8.358], [2.093, 6.323, 6.195], [4.251, 1.66, 6.066], [3.783, 9.028, 9.546], [1.363, 2.428, 10.276], [8.923, 8.707, 10.713], [6.706, 8.83, 6.525], [8.045, 3.649, 6.221], [7.516, 9.886, 13.504], [5.35, 2.303, 13.274], [3.29, 5.213, 6.183], [7.543, 6.567, 11.06], [2.918, 2.35, 12.389], [4.834, 6.646, 9.412], [4.387, 1.596, 12.196], [5.558, 4.007, 9.365], [9.485, 0.686, 10.432], [7.796, 3.049, 14.782], [1.117, 7.121, 7.234], [8.311, 1.358, 11.317], [1.428, 1.684, 5.64], [7.371, 4.934, 5.392], [9.78, 4.975, 8.486], [1.827, 3.297, 11.56], [6.162, 5.963, 5.882], [6.855, 2.518, 6.244], [9.676, 9.382, 6.788], [8.59, 4.231, 7.661], [10.389, 1.69, 6.208], [5.221, 8.24, 9.333], [3.717, 4.89, 7.713], [0.492, 8.458, 6.542], [7.491, 8.153, 11.28], [9.418, 5.191, 10.032], [5.877, 2.433, 9.639], [2.623, 6.206, 11.987], [3.14, 8.928, 22.382], [2.74, 9.371, 16.945], [10.018, 2.706, 17.939], [2.901, 0.013, 18.606], [1.391, 2.527, 21.951], [1.392, 7.776, 21.949], [-0.243, 4.225, 16.504], [6.643, 6.487, 22.318], [5.748, 7.728, 15.65], [3.14, 5.112, 20.851], [4.891, 7.775, 21.95], [-0.096, 2.782, 15.038], [6.746, 2.443, 18.258], [1.522, 5.284, 16.76], [3.221, 4.103, 14.833], [10.145, -0.138, 20.85], [8.844, 9.857, 14.398], [10.179, 0.239, 18.803], [10.139, 3.678, 22.375], [4.89, 9.242, 20.562], [4.996, 6.514, 18.31], [5.02, 1.478, 18.168], [3.26, 3.944, 17.058], [10.045, 9.227, 15.951], [1.911, 2.662, 14.464], [0.998, 8.183, 17.21], [10.142, 6.488, 22.318], [3.142, 1.238, 22.324], [1.392, 3.991, 20.56], [5.898, 3.35, 14.817], [1.536, 6.595, 18.252], [8.393, 9.246, 20.558], [1.393, 1.265, 20.37], [8.394, 6.517, 20.363], [8.391, 2.525, 21.944], [10.142, 8.93, 22.375], [8.446, 1.452, 18.292], [6.638, 3.676, 22.371], [4.888, 1.263, 20.364], [6.642, 1.236, 22.314], [8.266, 6.388, 18.15], [1.279, 1.399, 18.173], [4.891, 6.514, 20.366], [5.837, 5.21, 14.238], [4.889, 2.526, 21.945], [8.39, 3.995, 20.556], [8.397, 1.266, 20.362], [10.141, 5.111, 20.849], [1.394, 6.513, 20.366], [6.641, -0.14, 20.849], [6.587, -0.032, 18.657], [3.141, 3.679, 22.377], [0.118, 7.85, 14.629], [6.64, 5.112, 20.849], [3.141, -0.139, 20.855], [6.603, 5.327, 18.758], [3.362, 8.752, 14.981], [6.54, 7.798, 18.262], [3.193, 5.298, 18.747], [3.388, 7.763, 17.961], [1.394, 9.24, 20.558], [8.392, 7.778, 21.946], [3.269, 2.541, 18.518], [3.141, 6.486, 22.321], [10.142, 1.237, 22.321], [4.889, 3.993, 20.555], [10.191, 5.708, 18.659], [6.642, 8.928, 22.374], [6.269, 10.236, 14.537], [1.099, 0.076, 16.527], [3.045, 1.012, 14.781], [4.73, 10.372, 16.68], [4.336, 6.477, 14.652], [9.126, 2.075, 12.479], [4.271, 10.278, 14.441], [7.406, 0.304, 12.161], [6.178, 8.714, 10.536], [4.887, 2.732, 16.476], [8.503, 5.055, 16.784], [6.768, 9.291, 16.74], [9.209, 3.422, 13.65], [8.447, 0.156, 16.752], [10.1, 5.214, 14.574], [1.779, 6.261, 13.395], [1.735, 2.711, 16.56]]}, "run_times": ["melt and quench of 2 cells with the learned potential PET-MAD, 64 runs (157 atoms): 2,881 to 5,072 s each on 4 vCPUs (AMD EPYC, Intel Xeon).", "r²SCAN relaxation, 128 runs (157 atoms): 194 to 1,286 s each on 16 vCPUs (AMD EPYC, Intel Xeon).", "HSE06 single point, 4 runs (157 atoms): 409 to 692 s each on 16 vCPUs (AMD EPYC)."]}